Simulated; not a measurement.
{"formula": "Gd2(CN2)NCl", "space_group": "Cmmm", "property": "orbital make-up of the electronic states", "method": {"name": "r²SCAN, with Löwdin's projections of the states", "program": "our DFT code", "known_error": "In our tests on 61 crystals, our DFT code and VASP agreed within 0.05 eV on a centre and 1 point on a share nine times in ten, but another choice of orbitals often changes a share by 10 to 60% of itself, and typically moves a centre by 0.1 eV, or by 0.3 for an early metal's d and 0.7 for a metal's p."}, "notes": ["Our DFT code projects the states on free atoms' orbitals, made orthogonal by Löwdin's method, and our own script averages over energy, so counts and shares are approximate.", "A shell's centre is the mean energy of the middle 80% of its filled states, over all its element's atoms, and its marks are the means around their 10% and 90% points. Its count includes its share of the bonds, so a formally empty shell has one too.", "What a shell has below the lowest energy that is counted, as in the 2s bands of N, O and F, is left out, so its count can be short.", "r²SCAN puts Gd's filled 4f states about 3 eV too high, and its empty ones too low.", "Energies are from the valence-band top, and states are counted down to −12 eV. A shell may have gaps between its marks, so its centre is a mean and needn't be a level. Weight in a distant band can pull a mark far out, and the centre too.", "The shares of the highest filled and the lowest empty state are means over any states that are degenerate with them. Those within 0.3 eV can differ, since a flatter band nearby can outweigh that state.", "The rest of the states lies in shells that aren't named, such as most elements' outer s, or in no orbital, as between the atoms. Most metals' empty p shells aren't projected on, so their neighbours' counts and shares take in part of that weight.", "The d shell of Gd is wide enough to take in part of the neighbours' states, so its weight in the filled states can be too high.", "These states are calculated without spin–orbit coupling, which would split Gd 4f.", "The remaining notes are on the crystal's structure and ground state.", "The gap in r²SCAN is typically 20 to 30% too narrow, by our tests.", "r²SCAN can choose the wrong magnetic order, or give one to a crystal that really has none."], "caution": "The crystal's structure or ground state is in some doubt; see the notes after the results.", "values": {"filled_shells": {"Gd 5d": {"electrons_per_atom": 1.4, "centre_eV": -3.17, "lower_mark_eV": -7.4, "upper_mark_eV": -1.1}, "Gd 4f": {"electrons_per_atom": 7.1, "centre_eV": -3.86, "lower_mark_eV": -4.1, "upper_mark_eV": -3.5}, "C 2p": {"electrons_per_atom": 1.9, "centre_eV": -6.17, "lower_mark_eV": -6.5, "upper_mark_eV": -5.0}, "N 2p": {"electrons_per_atom": 3.9, "centre_eV": -3.44, "lower_mark_eV": -6.8, "upper_mark_eV": -0.9}, "Cl 3p": {"electrons_per_atom": 5.5, "centre_eV": -4.01, "lower_mark_eV": -5.0, "upper_mark_eV": -3.1}}, "shares_within_0.3_eV_of_the_valence_band_top_percent": {"N 2p": 79, "Gd 5d": 10, "Gd 4f": 7, "the rest": 4}, "shares_within_0.3_eV_of_the_conduction_band_bottom_percent": {"Gd 5d": 64, "Gd 4f": 17, "N 2p": 6, "C 2p": 4, "Cl 3p": 1, "the rest": 8}, "shares_of_the_highest_filled_state_percent": {"N 2p": 82, "Gd 4f": 7, "Gd 5d": 7, "the rest": 4}, "shares_of_the_lowest_empty_state_percent": {"Gd 5d": 71, "C 2p": 8, "Gd 4f": 7, "N 2p": 4, "Cl 3p": 1, "the rest": 8}}, "structure": {"cell": {"a": 9.221, "b": 13.072, "c": 3.744}, "sites": [["Gd", "4g", 0.2136, 0, 0], ["Gd", "4j", 0, 0.366, 0.5], ["C", "4e", 0.25, 0.25, 0], ["N", "4h", 0.3442, 0, 0.5], ["N", "8p", 0.17, 0.3246, 0], ["Cl", "4j", 0, 0.1229, 0.5]], "relaxed_in": "r²SCAN", "starting_structure": "a calculated one, made by putting other elements into a structure from the Materials Project or the Crystallography Open Database and relaxing it with the learned potential PET-OMat"}, "ground_state": {"method": "r²SCAN", "program": "our DFT code", "energy_above_hull_meV_per_atom": 0, "magnetic_order": "antiferromagnetic", "kind_of_order_is_decided_in_this_method": false}, "notes_on_the_results": {"notes": ["The remaining notes are on the crystal's structure and ground state.", "The magnetic order is undecided, since the lowest states are too close to rank with confidence."]}, "run_times": {"this_property": ["Our DFT code, r²SCAN single point with density of states (28 atoms, 5×5×5 k-mesh, 10×10×10 k-mesh for the density of states, spin-polarised): 7.6 min on 16 vCPUs (Intel Xeon)."]}}